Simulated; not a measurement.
{"formula": "Th3BSe2", "space_group": "C2/m", "property": "relaxed structure and formation energy", "method": {"name": "r²SCAN+rVV10", "program": "our DFT code", "known_error": "On compounds with a large volume per atom in our tests, it missed measured formation enthalpies by 0.06 eV per atom and volumes by 1.7% on average. Its competing phases and elements may have used any of our builds. Put on one zero, their energies agreed within 0.13 meV per atom in nine of ten, but about one magnetic run in fifty ended in another state."}, "notes": ["A learned potential took the relaxation's first steps, and DFT finished it. No distortion of lower symmetry was looked for, except any that an order of spins or orbitals brings, so the crystal may be unstable against one.", "The values with spin–orbit coupling rest on a further run, with no atom moved. All the others leave it out. In our tests on ThN and ThTe, the coupling raised the formation energy by 0.01 eV per atom in our DFT code, but by 0.06 and 0.03 in VASP.", "The hull is built from a list of measured and predicted phases of these elements, in the same method. Most of those were relaxed by a learned potential and then loosely by DFT, which in a few left the potential's cell as it was.", "In our tests the cohesive energies of Th to Cm missed by up to 1 eV per atom.", "The states at the Fermi level are averaged over about 0.1 eV.", "A label such as Th1 counts that element's sites, in the structure's order.", "The formation energy is relative to fcc Th, α-rhombohedral B and trigonal Se.", "Our list of phases has no other structure of this formula, so none was compared.", "Thorium has no stable isotope, so this crystal is radioactive."], "structure": {"cell": {"a": 7.086, "b": 12.287, "c": 7.306, "beta": 108.9}, "sites": [["Th", "4i", 0.286, 0, 0.7863], ["Th", "8j", 0.2493, 0.3211, 0.784], ["B", "4g", 0, 0.333, 0], ["Se", "2a", 0, 0, 0], ["Se", "2d", 0, 0.5, 0.5], ["Se", "4h", 0, 0.16, 0.5]], "relaxed_in": "r²SCAN+rVV10", "before_relaxation": {"source": "a calculated one from the Alexandria database", "space_group": "C2/m", "cell": {"a": 7.108, "b": 12.312, "c": 7.32, "beta": 108.88}, "sites": [["Th", "4i", 0.286, 0, 0.786], ["Th", "8j", 0.2489, 0.321, 0.7832], ["B", "4g", 0, 0.3331, 0], ["Se", "2a", 0, 0, 0], ["Se", "2d", 0, 0.5, 0.5], ["Se", "4h", 0, 0.1595, 0.5]]}}, "values": {"formation_energy_eV_per_atom": -1.365, "energy_above_hull_meV_per_atom": 0, "cohesive_energy_eV_per_atom": 6.49, "band_gap_eV": 0.0, "states_at_fermi_level_per_eV_per_atom": 0.38, "unenhanced_sommerfeld_coefficient_mJ_per_K2_per_mol_of_atoms": 0.9, "density_g_per_cm3": 9.55, "volume_Å3_per_atom": 25.08, "magnetic_order": "none", "formation_energy_with_spin_orbit_eV_per_atom": -1.361, "band_gap_with_spin_orbit_eV": 0.0, "states_at_fermi_level_with_spin_orbit_per_eV_per_atom": 0.38, "dimensions_of_bonding": 3, "is_polar": false, "nearest_neighbours_Å": {"Th–B": 2.72, "Th–Se": 2.93}, "neighbours": {"Th1": "2 B at 2.72 Å, 4 Se (1 at 2.93, 1 at 2.95 and 2 at 3.10 Å) and 7 Th at 3.58 to 3.96 Å [ThB₂Se₄ octahedron, angles 79 to 98°]", "Th2": "2 B at 2.72 and 2.73 Å, 4 Se at 2.94 to 3.15 Å and 7 Th at 3.61 to 3.96 Å [ThB₂Se₄ octahedron, angles 80 to 97°]", "B": "6 Th (4 at 2.72 and 2 at 2.73 Å)", "Se1": "6 Th (2 at 2.93 and 4 at 2.94 Å)", "Se2": "6 Th (2 at 2.95 and 4 at 3.14 Å)", "Se3": "6 Th (2 at 3.00, 2 at 3.10 and 2 at 3.15 Å)"}, "lowest_mixture_of_other_formulas": [{"formula": "Th6BSe5", "space_group": "C2/m", "share_of_atoms": 0.8, "formation_energy_eV_per_atom": -1.571, "structure_is_from": "Alexandria"}, {"formula": "ThB4", "space_group": "P4/mbm", "share_of_atoms": 0.125, "formation_energy_eV_per_atom": -0.664, "structure_is_from": "the Materials Project"}, {"formula": "Th", "share_of_atoms": 0.075}], "energy_above_that_mixture_meV_per_atom": -25}, "notes_on_the_results": {"notes": ["Through its 4 Se, each Th shares edges with 5 Th, and corners with 10 Th (Th–Se–Th 80 to 180°). That count leaves out B.", "The relaxed crystal is itself among the listed phases, one from Alexandria.", "No lower state came from starting with parallel spins."]}, "run_times": {"relaxation_and_ground_state": ["The learned potential PET-MAD, first guess at the structure, which DFT may not use (12 atoms): 12 s on 4 vCPUs (AMD EPYC).", "Our DFT code, r²SCAN+rVV10 single point, 5 runs (12 atoms): from 17 s (32 k-points, spin-polarised) to 64 s (5×5×5 k-mesh, light settings) on 4 vCPUs, summing to 2.8 min.", "Our DFT code, r²SCAN+rVV10 relaxation (12 atoms, 135 k-points, 5 steps): 41 s on 4 vCPUs (Intel Xeon 6975P-C).", "Our DFT code, r²SCAN+rVV10 single point with band energies (12 atoms, 180 k-points, bands at 227 k-points): 72 s on 4 vCPUs (Intel Xeon 6975P-C).", "Our DFT code, r²SCAN+rVV10 single point with density of states (12 atoms, 4×4×4 k-mesh, 8×8×8 k-mesh for the density of states): 54 s on 4 vCPUs (Intel Xeon 6975P-C).", "Our DFT code, r²SCAN+rVV10+SOC single point with density of states (12 atoms, 4×4×4 k-mesh, 8×8×8 k-mesh for the density of states): 44 s on 16 vCPUs (AMD EPYC).", "Together these used 35 vCPU-minutes."]}}